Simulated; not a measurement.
{"formula": "Y2Ag3BiS6", "space_group": "C2/m", "property": "electronic permittivity and Born charges", "method": {"name": "HSE06 perturbation theory, with the ions held, on the structure from r²SCAN", "program": "dft", "known_error": "In our tests of HSE06 on 19 crystals without moments, the electronic permittivity was typically 2% from the measured one, and at worst 35% too low."}, "notes": ["The indices and the reflectance, at normal incidence, hold well below the gap and above the vibrations, and the polarisability is by Clausius and Mossotti's relation. A single permittivity is a mean over directions, and the single index and the reflectance follow from the mean electronic permittivity. The principal indices are listed lowest first, and the birefringence is their spread.", "Tensors have x along a and y in the plane of a and b, and a Born tensor is that of the atom at its site's listed position, with a row for each direction of the field. An element's sites are numbered in the structure's order.", "The structure's stability wasn't tested in HSE06.", "The values leave out spin–orbit coupling.", "The remaining notes are on the crystal's structure and ground state.", "r²SCAN puts Cu's and Ag's filled d levels too high, so such a compound's gap is typically 0.6 to 1.1 eV too narrow, and can close.", "With spin–orbit coupling a gap in r²SCAN is usually too narrow, so it needn't be nearer the real one than the gap without."], "caution": "Some of these results are doubtful; see the notes after them.", "structure": {"cell": {"a": 17.015, "b": 4.011, "c": 7.764, "beta": 100.13}, "sites": [["Ag", "2a", 0, 0, 0], ["Ag", "4i", 0.3302, 0, 0.6794], ["Y", "4i", 0.3328, 0, 0.1698], ["Bi", "2c", 0, 0, 0.5], ["S", "4i", 0.1672, 0, 0.5866], ["S", "4i", 0.1691, 0, 0.0744], ["S", "4i", 0.4981, 0, 0.2437]], "relaxed_in": "r²SCAN", "starting_structure": "a calculated one from the Alexandria database"}, "values": {"electronic_permittivity": 8.28, "refractive_index": 2.88, "principal_refractive_indices": [2.729, 2.926, 2.973], "birefringence": 0.244, "reflectance_below_the_gap": 0.235, "electronic_polarisability_Å3_per_formula_unit": 44.1, "electronic_permittivity_tensor": [[7.89, 0, 0.55], [0, 8.84, 0], [0.55, 0, 8.12]], "born_charges_e": [{"site": "Ag1", "mean": 1.77, "tensor": [[1.54, 0, 0.01], [0, 1.7, 0], [-0.08, 0, 2.07]]}, {"site": "Ag2", "mean": 1.57, "tensor": [[1.73, 0, -0.1], [0, 1.53, 0], [-0.02, 0, 1.43]]}, {"site": "Y", "mean": 3.72, "tensor": [[3.26, 0, 0.9], [0, 4.12, 0], [0.82, 0, 3.79]]}, {"site": "Bi", "mean": 5.37, "tensor": [[4.96, 0, 1.08], [0, 6.63, 0], [1.14, 0, 4.53]]}, {"site": "S1", "mean": -2.87, "tensor": [[-3.36, 0, -0.65], [0, -2.76, 0], [-0.53, 0, -2.49]]}, {"site": "S2", "mean": -2.8, "tensor": [[-2.58, 0, -0.63], [0, -2.97, 0], [-0.42, 0, -2.85]]}, {"site": "S3", "mean": -3.19, "tensor": [[-2.31, 0, -0.06], [0, -4.08, 0], [-0.39, 0, -3.18]]}]}, "ground_state": {"method": "r²SCAN", "program": "dft", "energy_above_hull_meV_per_atom": 29, "magnetic_order": "none"}, "notes_on_the_results": {"notes": ["Those differ slightly, which adds to the error of any difference between the runs, and can by itself fail a check.", "The field's k-mesh was a little too coarse. So HSE06's response is corrected by two thirds of the change that r²SCAN shows from that mesh to a converged one, since HSE06's electronic permittivity changed by about that share in our tests. Uncorrected, the mean electronic permittivity is 8.20."]}, "run_times": {"this_property": ["HSE06 single point (12 atoms, 25 k-points): 33 s on 16 vCPUs (Intel Xeon).", "HSE06 DFPT permittivity and Born charges with their ground state (12 atoms, 25 k-points): 22 min on 16 vCPUs (Intel Xeon).", "HSE06 DFPT permittivity and Born charges with their ground state (12 atoms, 80 k-points): 46 min on 32 vCPUs (Intel Xeon).", "r²SCAN DFPT permittivity and Born charges with their ground state, 2 runs (12 atoms): 97 s (25 k-points) and 3.4 min (80 k-points) on 16 vCPUs (Intel Xeon).", "r²SCAN DFPT permittivity and Born charges with their ground state (12 atoms, 60 k-points, further k-points of its own for the field's response): 2.1 min on 16 vCPUs (Intel Xeon).", "Together these used 32 vCPU-hours."]}}